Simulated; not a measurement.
{"formula": "Hf5NbRu6", "space_group": "Immm", "property": "optical response and colour of a metal", "method": {"name": "r²SCAN", "program": "dft", "known_error": "In our tests on 21 metals, its reflectance near 633 nm missed the measured one by 4 percentage points in the median, but by 19 to 28 in copper, TiN and AuAl₂, and in an earlier test by 38 in VN."}, "notes": ["The spectrum is that of independent particles, without local fields or spin–orbit coupling. The free electrons' damping isn't calculated, but taken as 0.1 eV. The transitions between bands are smeared by 0.1 eV, and their lifetimes, which would smooth peaks and dips, are left out.", "A reflectance is a flat surface's at normal incidence, and the colour is that of its mirror reflection in daylight. They and ε are means over polarisations. The film is free-standing and has that mean ε, and the sunlight is AM1.5G. The sphere is far smaller than the wavelength, and a value for a range is a mean over photon energy.", "The lowest plasmon is taken as the first energy at which ε₁ rises through zero with an ε₂ under 2, or under 5 if that zero is sharp. The strongest peak of energy loss can lie far higher. Over 8 eV ε₁ often grazes zero, so the plasmon can be many eV wide, and another zero could have counted. Its energy hasn't been tested against measurement."], "values": {"unscreened_plasma_energy_of_free_electrons_eV": 4.1, "least_unscreened_plasma_energy_over_polarisations_eV": 3.94, "polarisation_of_plasmon_and_onset": "none, as they are those of the mean ε", "lowest_plasmon_eV": 12.81, "interband_onset_eV": null, "reflectance_percent": {"450 nm": 51, "550 nm": 51, "633 nm": 53, "650 nm": 53}, "permittivity_at_633_nm": {"ε1": 9.6, "ε2": 25}, "interband_ε2": {"0.5 eV": 50, "0.75 eV": 36, "1 eV": 28, "1.25 eV": 24, "1.5 eV": 20, "2 eV": 24, "3 eV": 21, "5 eV": 15}, "colour_CIELAB": {"L*": 77, "a*": 1, "b*": 1, "C*": 2}, "sunlight_absorbed_by_an_opaque_piece_percent": 46, "daylight_through_a_10_nm_film_percent": 19, "width_of_hyperbolic_range_eV": 0.0, "absorption_of_a_small_sphere_in_water_um2_per_um3": {"400 to 700 nm": 9.8, "700 to 1350 nm": 4.9}, "mean_interband_ε2_from_800_to_2500_nm": 30}, "structure": {"cell": {"a": 4.549, "b": 6.436, "c": 13.639}, "sites": [["Hf", "2a", 0, 0, 0], ["Hf", "4i", 0, 0, 0.3343], ["Hf", "4j", 0.5, 0, 0.167], ["Nb", "2d", 0.5, 0, 0.5], ["Ru", "4h", 0, 0.2475, 0.5], ["Ru", "8l", 0, 0.2514, 0.1653]], "relaxed_in": "r²SCAN", "starting_structure": "a guess, made by putting other elements into another crystal's structure, and relaxing or resizing it with learned potentials"}, "ground_state": {"method": "r²SCAN", "program": "dft", "energy_above_hull_meV_per_atom": 18, "magnetic_order": "none"}, "notes_on_the_results": {"notes": ["The free electrons' plasma energy is 4.10 eV (3.9 along a, 4.4 along b and 4.0 along c). The mean ε₁ first rises through zero at 0.96 eV, but with an ε₂ of 31 that is too damped to count as a plasmon. The lowest zero that is sharp, or has little loss, is the plasmon at 12.81 eV.", "The mean ε₂ of the transitions between bands is already over 1 at 0.3 eV, the lowest energy that is looked at, so no onset is given. A clear window, in which it stays under 1 just above the plasmon, is looked for only where the plasmon lies under 5 eV.", "The absorption of a small sphere of it in water has no strong, clear peak between 0.5 and 5 eV, but rises to 36 μm² per μm³ by 5 eV. The sphere's plasmon needs ε₁ near −3.5 and a small ε₂.", "From 4.00 eV to 4.20 eV, ε₁ is negative for one polarisation and positive for another. But to count as hyperbolic it has to be larger in size than ε₂ in both, and no such range is 0.05 eV wide. Within that stretch it comes nearest at 4.10 eV, where ε is −0.84 + 19i along a, 0.81 + 20i along b and 0.41 + 20i along c."]}, "run_times": {"this_property": ["r²SCAN single point with independent-particle optics (12 atoms, 320 k-points, 160-point k-mesh for the optics, 241 bands, k·p interpolation between the k-points): 6.6 min on 4 vCPUs (Intel Xeon)."]}}